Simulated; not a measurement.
{"formula": "Ti2CuH2", "space_group": "I4/mmm", "property": "electric field gradients and quadrupole couplings", "method": {"name": "r²SCAN", "program": "dft", "known_error": "In our tests on 74 crystals, none a known magnet or with a U, 83 quadrupole couplings lay typically 10% from the measured ones, but small ones can be far off, and in four salts with nearly degenerate d orbitals Fe's Mössbauer splittings were mostly 1.6 to 3 times too large."}, "notes": ["The gradients are for atoms at rest. Vzz is the tensor's principal value of largest size. A coupling is the size of eQVzz/h, for the isotope's tabulated quadrupole moment Q (Stone, IAEA, INDC(NDS)-0833, 2021).", "The gradients are those of the magnetic state, whose order, uneven filling of the orbitals or slight distortion can give a site a gradient or an asymmetry that the structure's symmetry forbids. Where it makes a site's atoms differ, the largest is given. An NQR line leaves out the hyperfine field of that order, which would split it.", "Our tests had no ²H."], "caution": "Some of these results are doubtful; see the notes after them.", "structure": {"cell": {"a": 3.115, "c": 10.305}, "sites": [["Ti", "4e", 0, 0, 0.3556], ["Cu", "2a", 0, 0, 0], ["H", "4d", 0, 0.5, 0.25]], "relaxed_in": "r²SCAN", "starting_structure": "a calculated one from the Open Quantum Materials Database"}, "values": {"sites": {"Ti": {"Vzz_1e21_V_per_m2": 0.3, "asymmetry": 0.0, "isotope": "49Ti", "quadrupole_coupling_size_MHz": 1.77, "highest_NQR_line_MHz": 0.379}, "Cu": {"Vzz_1e21_V_per_m2": 3.99, "asymmetry": 0.0, "Vzz_axis": "along c", "isotope": "63Cu", "quadrupole_coupling_size_MHz": 21.2, "highest_NQR_line_MHz": 10.6}, "H": {"Vzz_1e21_V_per_m2": -0.13, "asymmetry": 0.0, "isotope": "2H", "quadrupole_coupling_size_MHz": 0.0087, "highest_NQR_line_MHz": 0.0065}}}, "ground_state": {"method": "r²SCAN", "program": "dft", "energy_above_hull_meV_per_atom": 53, "magnetic_order": "antiferromagnetic"}, "notes_on_the_results": {"notes": ["By Löwdin's projections, Cu's d orbitals hold 9.64 electrons, and dxy + dx²−y² − (dxz + dyz)/2 − dz² is −0.01, with z along the axis of Vzz. These counts move charge from anions to cations, so they compare only between sites with like neighbours, and to about 0.03 electron. A positive imbalance makes Vzz more positive, but uneven p orbitals, which aren't counted, often outweigh it.", "At Ti and H, a coarser mesh of k-points may change the gradient by up to a quarter, or by 0.04 × 10²¹ V/m² where it is small.", "The remaining notes are on the crystal's structure and ground state.", "Only some starts reach its moments, and DFT often gives such a metal moments that the real one lacks, so this one's may not be real."]}, "run_times": {"this_property": ["r²SCAN single point with electric field gradients, 2 runs (10 atoms, spin-polarised): 15 s (1,800 k-points) and 25 s (3,920 k-points) on 16 vCPUs (AMD EPYC).", "r²SCAN single point (10 atoms, 864 k-points, spin-polarised): 32 s on 4 vCPUs (AMD EPYC).", "Together these used 13 vCPU-minutes."]}}